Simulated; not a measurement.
{"formula": "BaLa2PtO5", "space_group": "P4/mbm", "property": "point defect", "of": {"defect": "Gd on La's site"}, "method": {"name": "DD-RSH-CAM supercell at one k-point, with the atoms held where r²SCAN left them after a search in PBEsol, and corrected for its size, with the 4f electrons of Gd held in the core, as many as Gd³⁺ has", "program": "VASP 6.6.1, with our DFT code for the band gap and the permittivities, and pydefect 0.10.1 for the correction", "known_error": "This sort of defect wasn't checked systematically, but donors' levels deeper than 0.1 eV were 0.4 eV from measured ones on average, and anion vacancies' 0.2 eV; any level at which the 4f shell of Gd gains or loses an electron is missing, and so is any charge that needs one."}, "notes": ["Charges from +2 to −2 were calculated, in a supercell of 72 atoms whose images lie 11.4 Å apart. There, at one mean-value k-point, away from Γ, VASP relaxed 16 defect structures with PBEsol, and then, with r²SCAN, the best at each charge that the defect held. A relaxation stops, often at its first step in the second functional, once it is predicted to gain under 4 meV more in the first or 8 meV in the second, and that gain is counted. One that runs out of steps may have up to 50 meV left. The size correction (after Kumagai and Oba) uses a static permittivity of 27 to 31 by axis.", "An electron that might trap itself beside it wasn't sought. Only the nearest neighbours are listed, so longer bonds may be left out.", "The remaining notes are on the crystal's structure and ground state.", "In our tests on compounds of Rh, Ir, Pd, Pt or Au with oxygen or a halogen, the gap in r²SCAN was typically 30 to 50% narrower than HSE06's, which may itself be too wide.", "With spin–orbit coupling a gap in r²SCAN is usually too narrow, so it needn't be nearer the real one than the gap without."], "caution": "Some of these results are doubtful; see the notes after them.", "values": {"host_band_gap_eV": 4.59, "stable_charges": null, "transition_levels": [{"charges": "+1/0", "above_valence_band_eV": null, "below_conduction_band_eV": null}, {"charges": "0/-2", "above_valence_band_eV": null, "below_conduction_band_eV": null}]}, "structure": {"cell": {"a": 6.908, "c": 5.945}, "sites": [["Ba", "2a", 0, 0, 0], ["La", "4h", 0.1753, 0.6753, 0.5], ["Pt", "2d", 0, 0.5, 0], ["O", "2b", 0, 0, 0.5], ["O", "8k", 0.3586, 0.8586, 0.2464]], "relaxed_in": "r²SCAN", "starting_structure": "a measured one from the Crystallography Open Database"}, "ground_state": {"method": "r²SCAN", "program": "our DFT code", "energy_above_hull_meV_per_atom": 0, "magnetic_order": "none"}, "notes_on_the_results": {"notes": ["VASP then ran DD-RSH-CAM on four of the defect's structures and on the perfect cell, with the atoms held. Those are the states that were stable in r²SCAN or might become so, and the hybrid hasn't tested any other charge. The valence-band top is the perfect cell's highest level, moved by r²SCAN's step from its k-point to the true top, and the gap of 4.6 eV is DD-RSH-CAM's by our DFT code. These values leave out spin–orbit coupling, which narrows the ground state's gap by 0.14 eV. DD-RSH-CAM's share of exact exchange falls from 100% at short range to 19% at long range, which is the inverse of the crystal's electronic permittivity, and is half way between at 0.3 Å. Where a band edge is made of d levels whose shell isn't full, DD-RSH-CAM's gap can be far too wide: by 1 to 3 eV in the monoxides from MnO to NiO (Liu et al., 2020, J. Phys.: Condens. Matter 32, 015502). In our tests it is 0.7 eV too wide in TiO₂, whose shell is empty, and in LiCoO₂, whose cobalt has no moment, it is 6.5 eV where HSE06 gives 4.2.", "The study in r²SCAN has these doubts. At a charge of −2, but for the move of the conduction-band bottom to HSE06's, electrons are bound hardly more deeply than in the perfect crystal, if at all, and may lie on the host. So that charge isn't counted. A hole traps itself beside it by 0.37 eV, and in the perfect crystal by 0.37 eV, so the defect hardly binds it, and the energy and levels at a charge of +1 aren't counted. Whether a charge more negative than 0 is stable isn't known, since that turns on an energy that this method can't give. The hybrid ran only on its structures, so a level beside a charge of +1 and −2 isn't settled here either.", "As the Fermi level rises through the gap, the defect's charge seems to go from +1 to 0, then −2. (+1/0) isn't settled, and came out 0.71 eV above the valence-band top and 3.88 eV below the conduction-band bottom. (0/−2) isn't settled, and came out 3.96 eV above the valence-band top and 0.62 eV below the conduction-band bottom. It takes more than one electron at once (negative U), and there the charge −1 lies 0.25 eV higher.", "Counting from the valence-band top, the study from r²SCAN's energies, in HSE06's gap of 3.7 eV, has (+1/0) at 0.37 eV; (0/−2) at 3.21 eV. That puts (+1/0) 3.30 eV and (0/−2) 0.46 eV below HSE06's conduction-band bottom. That study's energy at a charge of +1 isn't plain r²SCAN's, whose self-interaction tends to spread a carrier. The trapped hole's energy is taken from its orbital, as calculated in the same structure without that carrier. Not all of that study's levels are settled.", "At a charge of 0, it has 8 O at 2.27 to 2.57 Å, where La had 8 O at 2.34 to 2.67 Å. At a charge of +1, with one unpaired electron and 62% of the atoms' spin on one Pt, it has 8 O at 2.24 to 2.61 Å, where La had 8 O at 2.34 to 2.67 Å. At a charge of −2, it has 7 O at 2.21 to 2.70 Å, where La had 8 O at 2.34 to 2.67 Å (of which 1 O is now 3.06 Å away).", "With self-interaction taken out, the study in r²SCAN traps a hole 0.37 eV from the valence-band top, at a charge of +1. Methods can differ by half an eV or more on such a carrier, even on one structure.", "The 4f electrons of Gd are held in the core, so any band edge, level or trapping that they would bring is left out. Much of the conduction-band bottom lies on La, whose 4f levels r²SCAN misplaces, so the defect's levels are less sure than usual."]}, "run_times": {"this_property": ["Our DFT code, r²SCAN DFPT permittivity and Born charges with their ground state (18 atoms, 36 k-points, further k-points of its own for the field's response): 19 s on 16 vCPUs (AMD EPYC).", "Our DFT code, RPA@r²SCAN dielectric matrix at one q-point with its ground state (18 atoms, 2 k-points, 1,183 empty bands, 150 eV screening cutoff): 22 s on 16 vCPUs (AMD EPYC).", "Our DFT code, DD-RSH-CAM single point (18 atoms, 36 k-points): 52 s on 16 vCPUs (AMD EPYC).", "Our DFT code, DD-RSH-CAM's screened stand-in single point with band energies (18 atoms, 36 k-points, bands at 4 k-points): 2.1 min on 16 vCPUs (AMD EPYC).", "Our DFT code, r²SCAN single point (18 atoms, 36 k-points): 10 s on 4 vCPUs (AMD EPYC).", "Our DFT code, HSE06 single point with band energies (18 atoms, 36 k-points, bands at 4 k-points): 2.1 min on 16 vCPUs (AMD EPYC).", "Our DFT code, r²SCAN single point with band energies (18 atoms, 5×5×5 k-mesh, bands at 4 k-points): 15 s on 4 vCPUs (AMD EPYC).", "Our DFT code, r²SCAN DFPT Γ-point phonons, permittivity and Born charges with their ground state (18 atoms, 36 k-points, further k-points of its own for the field's response): 43 s on 16 vCPUs (AMD EPYC).", "pydefect, finite-size charge corrections, 25 runs: 2 to 4 s each on 4 vCPUs (AMD EPYC), summing to 58 s.", "Its runs, timed or not, include those on the perfect crystal, and the semilocal search for the defect's structures."]}}